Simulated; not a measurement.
{"formula": "Ca5Sn3S11", "space_group": "P-1", "property": "relaxed structure and formation energy", "method": {"name": "r²SCAN+rVV10", "program": "dft"}, "notes": ["The values with spin–orbit coupling rest on a further run, with no atom moved. All the others leave it out.", "The hull is built from a list of measured and predicted phases of these elements, in the same method. Most of those were relaxed by a learned potential and then loosely by DFT, which in a few left the potential's cell as it was.", "A label such as Ca1 counts that element's sites, in the structure's order.", "The formation energy is relative to fcc Ca, grey Sn and orthorhombic S₈.", "The gap in r²SCAN+rVV10 is typically 20 to 30% too narrow, by our tests."], "caution": "Some of these results are doubtful; see the notes after them.", "structure": {"cell": {"a": 8.588, "b": 8.55, "c": 13.541, "alpha": 83.1, "beta": 86.9, "gamma": 76.83}, "sites": [["Ca", "2i", 0.0702, 0.4911, 0.2402], ["Ca", "2i", 0.1363, 0.947, 0.7782], ["Ca", "2i", 0.3034, 0.2446, 0.9801], ["Ca", "2i", 0.3637, 0.184, 0.5361], ["Ca", "2i", 0.4349, 0.552, 0.7325], ["Sn", "2i", 0.15, 0.7086, 0.4665], ["Sn", "2i", 0.2287, 0.7068, 0.018], ["Sn", "2i", 0.3877, 0.998, 0.2577], ["S", "2i", 0.0168, 0.2133, 0.8925], ["S", "2i", 0.0745, 0.2336, 0.6367], ["S", "2i", 0.1274, 0.6866, 0.6413], ["S", "2i", 0.1779, 0.5888, 0.8729], ["S", "2i", 0.1647, 0.1446, 0.1695], ["S", "2i", 0.3032, 0.4677, 0.4044], ["S", "2i", 0.3551, 0.4667, 0.1171], ["S", "2i", 0.2932, 0.9274, 0.431], ["S", "2i", 0.3724, 0.9022, 0.9484], ["S", "2i", 0.4139, 0.2367, 0.7711], ["S", "2i", 0.4388, 0.8715, 0.6643]], "relaxed_in": "r²SCAN+rVV10", "before_relaxation": {"source": "a calculated one from the Alexandria database", "space_group": "P-1", "cell": {"a": 8.634, "b": 8.798, "c": 13.894, "alpha": 83, "beta": 86.42, "gamma": 76.95}, "sites": [["Ca", "2i", 0.0532, 0.4993, 0.2414], ["Ca", "2i", 0.124, 0.9615, 0.7811], ["Ca", "2i", 0.3028, 0.2135, 0.9978], ["Ca", "2i", 0.3337, 0.164, 0.5101], ["Ca", "2i", 0.4398, 0.5696, 0.7419], ["Sn", "2i", 0.1664, 0.6825, 0.4653], ["Sn", "2i", 0.2244, 0.7016, 0.0155], ["Sn", "2i", 0.414, 0.9588, 0.257], ["S", "2i", 0.0226, 0.2221, 0.8936], ["S", "2i", 0.0657, 0.2307, 0.6307], ["S", "2i", 0.1428, 0.6725, 0.6368], ["S", "2i", 0.1621, 0.6314, 0.8609], ["S", "2i", 0.181, 0.1187, 0.1866], ["S", "2i", 0.2946, 0.4479, 0.392], ["S", "2i", 0.3345, 0.4587, 0.1117], ["S", "2i", 0.3416, 0.8724, 0.4299], ["S", "2i", 0.3676, 0.898, 0.9488], ["S", "2i", 0.408, 0.2631, 0.7992], ["S", "2i", 0.4246, 0.8973, 0.6673]]}}, "values": {"formation_energy_eV_per_atom": -1.466, "energy_above_hull_meV_per_atom": 89, "cohesive_energy_eV_per_atom": 4.38, "band_gap_eV": 2.42, "gap_is_direct": true, "least_direct_gap_eV": 2.42, "density_g_per_cm3": 3.14, "volume_Å3_per_atom": 25.28, "magnetic_order": "none", "formation_energy_with_spin_orbit_eV_per_atom": -1.464, "band_gap_with_spin_orbit_eV": 2.42, "least_direct_gap_with_spin_orbit_eV": 2.42, "dimensions_of_bonding": 3, "is_polar": false, "nearest_neighbours_Å": {"Sn–S": 2.34, "Ca–S": 2.73}, "neighbours": {"Ca1, Ca2 and Ca4": "7 S at 2.74 to 3.33 Å", "Ca3": "7 S at 2.87 to 3.10 Å", "Ca5": "6 S at 2.73 to 2.91 Å", "Sn1, Sn2 and Sn3": "4 S at 2.34 to 2.49 Å [SnS₄, with angles of 85 to 133°]", "S1, S2, S3, S5, S6, S7 and S9": "1 Sn at 2.34 to 2.40 Å and 3 Ca at 2.74 to 3.14 Å", "S4 and S11": "1 Sn at 2.41 to 2.42 Å and 4 Ca at 2.78 to 3.15 Å", "S8": "2 Sn at 2.45 and 2.49 Å (120° apart) and 2 Ca at 2.92 and 2.94 Å", "S10": "1 Sn at 2.38 Å and 3 Ca (1 at 2.73, 1 at 2.94 and 1 at 3.33 Å)"}, "shortest_distances_of_other_pairs_Å": {"Ca–Sn": 3.59, "Ca–Ca": 3.67}, "lowest_mixture_of_other_formulas": [{"formula": "CaS", "space_group": "Fm-3m", "share_of_atoms": 0.526, "formation_energy_eV_per_atom": -2.485, "structure_is_from": "the Materials Project"}, {"formula": "SnS2", "space_group": "P-3m1", "share_of_atoms": 0.474, "formation_energy_eV_per_atom": -0.521, "structure_is_from": "the Materials Project"}], "energy_above_that_mixture_meV_per_atom": 89}, "notes_on_the_results": {"notes": ["DFT reaches this structure both by itself and after a learned potential has taken the relaxation's first steps. No distortion of lower symmetry was looked for, except any that an order of spins or orbitals brings, so the crystal may be unstable against one.", "The crystal's relaxation moved far from the starting structure.", "Through its 6 to 7 S, each Ca shares faces with 0 to 2 Ca and 0 to 1 Sn, edges with 2 to 5 Ca and 0 to 2 Sn, and corners with 2 to 6 Ca and 3 to 6 Sn. Through its 4 S, Sn1 shares an edge with 1 Ca, and corners with 9 Ca and 1 Sn (Sn–S–Sn 120°). Through its 4 S, Sn2 shares edges with 3 Ca, and corners with 7 Ca. Through its 4 S, Sn3 shares a face with 1 Ca, an edge with 1 Ca, and corners with 7 Ca and 1 Sn (Sn–S–Sn 120°).", "No moments survive from a start with parallel spins.", "The band gap is direct, at Γ."], "on_the_method": {"known_error": "On compounds with a large volume per atom in our tests, it missed measured formation enthalpies by 0.06 eV per atom and volumes by 1.7% on average. Its competing phases and elements may have used any of our builds. Put on one zero, their energies agreed within 0.13 meV per atom in nine of ten, but about one magnetic run in fifty ended in another state."}}, "run_times": {"relaxation_and_ground_state": ["The learned potential PET-MAD, first guess at the structure, which DFT may not use (38 atoms): 22 s on 4 vCPUs (AMD EPYC).", "r²SCAN+rVV10 single point, 4 runs (38 atoms): from 17 s (12 k-points, spin-polarised) to 29 s (48 k-points) on 16 vCPUs, summing to 91 s.", "r²SCAN+rVV10 relaxation, 2 runs (38 atoms): 28 s (8 k-points, 8 steps) and 59 s (12 k-points, 7 steps) on 16 vCPUs.", "r²SCAN+rVV10 single point with band energies, 2 runs (38 atoms, 12 k-points): 33 s (bands at 7 k-points) and 37 s (bands at 61 k-points) on 16 vCPUs.", "r²SCAN+rVV10+SOC single point with band energies (38 atoms, 8 k-points, bands at 12 k-points): 27 s on 16 vCPUs (AMD EPYC).", "Together these used 75 vCPU-minutes."]}}